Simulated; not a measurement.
{"formula": "U2Co2In", "space_group": "P4/mbm", "property": "Bader charges", "method": {"name": "r²SCAN, with Bader's analysis of the density", "program": "our DFT code", "known_error": "In our tests on over 100 crystals, our DFT code's and VASP's mean charges of an element differed by 0.01 e in the median, and by about 0.3 e at most, in perchlorates, where our DFT code's match a calculation with all the electrons."}, "notes": ["A Bader charge is not an oxidation state: in a salt it's usually smaller, and in an alloy it also counts how the atoms share the space.", "Our own script averages the atoms' charges, and gives any maximum of the density on a bond between two like atoms of a non-metal or metalloid to those atoms.", "Electrons between the atoms, as in an electride, count as an atom's unless the density has a maximum there.", "The values leave out spin–orbit coupling.", "The remaining notes are on the crystal's structure and ground state.", "r²SCAN puts the magnetic metals Cr, Fe and Co too low in energy beside many of their compounds, so one that has been made can seem unstable, most of all where that element is among its competing phases.", "A partly filled 5f shell has several states in r²SCAN, and a calculation can end in one that is up to 0.1 eV per atom above the lowest, with another gap and another ranking of the magnetic orders. In our tests, r²SCAN's volumes for metals with moments on uranium ran from 4% too small to 7% too large.", "DFT can miss strong correlation in the 5f bands of uranium, so the real states at the Fermi level may be quite different.", "r²SCAN can give a metal moments that are too large, or that the real one lacks, and can choose the wrong order."], "caution": "The crystal's structure or ground state is in some doubt; see the notes after the results.", "values": {"mean_charges_e": {"U": 1.06, "Co": -0.9, "In": -0.3}, "mean_basin_volumes_Å3": {"U": 20.6, "Co": 15.6, "In": 21.3}}, "structure": {"cell": {"a": 7.436, "c": 3.39}, "sites": [["U", "4g", 0.1625, 0.6625, 0], ["Co", "4h", 0.3615, 0.8615, 0.5], ["In", "2b", 0, 0, 0.5]], "relaxed_in": "r²SCAN", "starting_structure": "a calculated one from the Materials Project"}, "ground_state": {"method": "r²SCAN", "program": "our DFT code", "energy_above_hull_meV_per_atom": 97, "magnetic_order": "ferrimagnetic"}, "notes_on_the_results": {"notes": ["The remaining notes are on the crystal's structure and ground state.", "The ground state's moments on uranium are the spins alone, without the orbital moments that spin–orbit coupling brings. The real moments on uranium, and their order, may be quite different, and in many such metals they vanish."]}, "run_times": {"this_property": ["Our DFT code, r²SCAN single point with Bader charges (10 atoms, 450 k-points, spin-polarised): 3.0 min on 4 vCPUs (AMD EPYC)."]}}